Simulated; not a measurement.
{"formula": "Zr4CoSn", "space_group": "P4/mcc", "property": "Bader charges", "method": {"name": "r²SCAN, with Bader's analysis of the density", "program": "our DFT code", "known_error": "In our tests on over 100 crystals, our DFT code's and VASP's mean charges of an element differed by 0.01 e in the median, and by about 0.3 e at most, in perchlorates, where our DFT code's match a calculation with all the electrons."}, "notes": ["A Bader charge is not an oxidation state: in a salt it's usually smaller, and in an alloy it also counts how the atoms share the space.", "Our own script averages the atoms' charges, and gives any maximum of the density on a bond between two like atoms of a non-metal or metalloid to those atoms.", "Electrons between the atoms, as in an electride, count as an atom's unless the density has a maximum there.", "The values leave out spin–orbit coupling.", "The remaining notes are on the crystal's structure and ground state.", "r²SCAN puts the magnetic metals Cr, Fe and Co too low in energy beside many of their compounds, so one that has been made can seem unstable, most of all where that element is among its competing phases."], "caution": "The crystal's structure or ground state is in some doubt; see the notes after the results.", "structure": {"cell": {"a": 6.661, "c": 5.645}, "sites": [["Zr", "8m", 0.1398, 0.3169, 0], ["Co", "2a", 0, 0, 0.25], ["Sn", "2c", 0.5, 0.5, 0.25]], "relaxed_in": "r²SCAN", "starting_structure": "a calculated one from the Alexandria database"}, "values": {"mean_charges_e": {"Zr": 0.86, "Co": -2.04, "Sn": -1.42}, "mean_basin_volumes_Å3": {"Zr": 19.2, "Co": 20.8, "Sn": 27.7}}, "ground_state": {"method": "r²SCAN", "program": "our DFT code", "energy_above_hull_meV_per_atom": 88, "magnetic_order": "antiferromagnetic", "kind_of_order_is_decided_in_this_method": false}, "notes_on_the_results": {"notes": ["The remaining notes are on the crystal's structure and ground state.", "The magnetic order is undecided, since the lowest states are too close to rank with confidence. DFT often gives a metal weak moments that the real one lacks, so this one's may not be real."]}, "run_times": {"this_property": ["Our DFT code, r²SCAN single point with Bader charges (24 atoms, 192 k-points, spin-polarised): 2.6 min on 16 vCPUs (Intel Xeon)."]}}